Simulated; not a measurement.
{"formula": "TiIrAl", "space_group": "P-62m", "property": "relaxed structure and formation energy", "method": {"name": "r²SCAN", "program": "dft", "known_error": "On alloys and other crystals with few anions or none in our tests, it missed measured formation enthalpies by 0.05 eV per atom and volumes by 1.5% on average. Its competing phases and elements may have used any of our builds. Put on one zero, their energies agreed within 0.13 meV per atom in nine of ten, but about one magnetic run in fifty ended in another state."}, "notes": ["A learned potential took the relaxation's first steps, and DFT finished it. No distortion of lower symmetry was looked for, except any that an order of spins or orbitals brings, so the crystal may be unstable against one.", "The values with spin–orbit coupling rest on a further run, with no atom moved. All the others leave it out.", "The hull is built from a list of measured and predicted phases of these elements, in the same method. Most of those were relaxed by a learned potential and then loosely by DFT, which in a few left the potential's cell as it was.", "In our tests the cohesive energies of 22 transition metals missed by 0.4 eV per atom on average, and a compound carries its elements' errors in proportion.", "The states at the Fermi level are averaged over about 0.1 eV.", "A label such as Ir1 counts that element's sites, in the structure's order.", "The formation energy is relative to ω-Ti (lower in r²SCAN than its usual form), fcc Ir and fcc Al.", "Our list of phases has no other structure of this formula, so none was compared."], "structure": {"cell": {"a": 7.25, "c": 2.983}, "sites": [["Ti", "3f", 0.3842, 0, 0], ["Ir", "1a", 0, 0, 0], ["Ir", "2d", "1/3", "2/3", 0.5], ["Al", "3g", 0.7163, 0, 0.5]], "relaxed_in": "r²SCAN", "before_relaxation": {"source": "a calculated one from the Open Quantum Materials Database", "space_group": "P-62m", "cell": {"a": 7.295, "c": 2.981}, "sites": [["Ti", "3f", 0.3822, 0, 0], ["Ir", "1a", 0, 0, 0], ["Ir", "2d", "1/3", "2/3", 0.5], ["Al", "3g", 0.7147, 0, 0.5]]}}, "values": {"formation_energy_eV_per_atom": -0.948, "energy_above_hull_meV_per_atom": 17, "cohesive_energy_eV_per_atom": 6.08, "band_gap_eV": 0.0, "states_at_fermi_level_per_eV_per_atom": 0.18, "unenhanced_sommerfeld_coefficient_mJ_per_K2_per_mol_of_atoms": 0.43, "density_g_per_cm3": 9.8, "volume_Å3_per_atom": 15.09, "magnetic_order": "none", "formation_energy_with_spin_orbit_eV_per_atom": -0.944, "band_gap_with_spin_orbit_eV": 0.0, "states_at_fermi_level_with_spin_orbit_per_eV_per_atom": 0.18, "dimensions_of_bonding": 3, "is_polar": false, "nearest_neighbours_Å": {"Ir–Al": 2.54, "Ti–Ir": 2.7}, "neighbours": {"Ti": "5 Ir (4 at 2.70 and 1 at 2.79 Å), 6 Al (2 at 2.83 and 4 at 2.91 Å) and 2 Ti at 2.98 Å", "Ir1": "6 Al at 2.54 Å, 3 Ti at 2.79 Å and 2 Ir at 2.98 Å", "Ir2": "3 Al at 2.62 Å, 6 Ti at 2.70 Å and 2 Ir at 2.98 Å", "Al": "4 Ir (2 at 2.54 and 2 at 2.62 Å), 6 Ti (2 at 2.83 and 4 at 2.91 Å) and 2 Al at 2.98 Å [anticuboctahedron]"}, "lowest_mixture_of_other_formulas": [{"formula": "Ti13Ir8Al9", "space_group": "R3m", "share_of_atoms": 0.432, "formation_energy_eV_per_atom": -0.921, "structure_is_by_analogy": true}, {"formula": "Ir2TiAl", "space_group": "I4/mmm", "share_of_atoms": 0.321, "formation_energy_eV_per_atom": -1.078, "structure_is_from": "OQMD"}, {"formula": "Ti8Ir7Al15", "space_group": "Imm2", "share_of_atoms": 0.247, "formation_energy_eV_per_atom": -0.896, "structure_is_by_analogy": true}], "energy_above_that_mixture_meV_per_atom": 17}, "notes_on_the_results": {"notes": ["The relaxed crystal is itself among the listed phases, one from OQMD.", "No lower state came from starting with parallel spins.", "It has no gap, as the valence and conduction bands overlap, by at least 0.47 eV.", "With spin–orbit coupling it has no gap, as the valence and conduction bands overlap by at least 0.57 eV. Without it there is none, as they overlap by at least 0.47 eV. The two overlaps come from different k-points, so a change in them needn't all be the coupling's."]}, "run_times": {"relaxation_and_ground_state": ["The learned potential PET-MAD, first guess at the structure, which DFT may not use (9 atoms): 13 s on 4 vCPUs (AMD EPYC).", "r²SCAN single point, 5 runs (9 atoms): from 9 s (300 k-points, light settings) to 18 s (833 k-points) on 4 vCPUs (AMD EPYC), summing to 74 s.", "r²SCAN relaxation (9 atoms, 325 k-points, 5 steps): 17 s on 4 vCPUs (AMD EPYC).", "r²SCAN single point with band energies, 2 runs (9 atoms, 468 k-points): 11 s (bands at 156 k-points) and 15 s (bands at 441 k-points) on 16 vCPUs (AMD EPYC).", "r²SCAN single point with band energies (9 atoms, 468 k-points, bands at 6 k-points): 12 s on 4 vCPUs (AMD EPYC).", "r²SCAN single point with density of states (9 atoms, 160 k-points, 1,280-point k-mesh for the density of states): 16 s on 4 vCPUs (AMD EPYC).", "r²SCAN+SOC single point with density of states (9 atoms, 160 k-points, 1,280-point k-mesh for the density of states): 19 s on 16 vCPUs (AMD EPYC).", "r²SCAN+SOC single point with band energies (9 atoms, 160 k-points, bands at 10 k-points): 26 s on 4 vCPUs (AMD EPYC).", "Together these used 23 vCPU-minutes."]}}